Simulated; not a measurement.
{"formula": "Sr2Bi2O5", "space_group": "Pnma", "property": "elastic stiffness", "method": {"name": "r²SCAN, from the stresses under strains of about 1% with the atoms relaxed, at 0 K", "program": "dft", "known_error": "In our tests of r²SCAN on semiconductors and insulators without moments, the bulk modulus was typically 6% from the measured one (167 crystals), and the shear modulus 4%, mostly too high (57)."}, "notes": ["The constants are the independent ones, in Voigt's notation, with x along a and y in the plane of a and b.", "The first three moduli are a polycrystal's, as Hill's means of Reuss's and Voigt's bounds, and they give the sound speeds and the Debye temperature. The hydrostatic bulk modulus is a single crystal's, in the limit of zero pressure. The minimum conductivity is Cahill's estimate of what vibrations alone would carry in the same solid fully disordered, at high temperature, and isn't the crystal's.", "An elastically stable crystal can still have unstable vibrations.", "The values leave out spin–orbit coupling."], "caution": "The crystal's structure or ground state is in some doubt; see the notes after the results.", "values": {"bulk_modulus_GPa": 49.9, "shear_modulus_GPa": 28.4, "young_modulus_GPa": 71.6, "poisson_ratio": 0.26, "elastically_stable": true, "elastic_constants_GPa": {"C11": 62.6, "C12": 30.2, "C13": 22.0, "C22": 141, "C23": 36.2, "C33": 99.7, "C44": 23.6, "C55": 21.2, "C66": 31.6}, "density_g_per_cm3": 6.55, "hydrostatic_bulk_modulus_GPa": 46.5, "bulk_modulus_bounds_GPa": [46.5, 53.3], "shear_modulus_bounds_GPa": [27.2, 29.6], "universal_anisotropy_index": 0.58, "bulk_over_shear_modulus": 1.76, "young_moduli_along_x_y_z_GPa": [53.9, 119, 86.8], "linear_compressibilities_along_x_y_z_per_TPa": [12.4, 2.83, 6.26], "longitudinal_sound_speed_km_per_s": 3.66, "transverse_sound_speed_km_per_s": 2.08, "mean_sound_speed_km_per_s": 2.31, "debye_temperature_K": 258, "minimum_lattice_thermal_conductivity_W_per_m_K": 0.61}, "measured": ["Measured on Sr2Bi2O5 (phase not stated): density 6.628 g/cm³ (from XRD lattice parameters)."], "structure": {"cell": {"a": 14.385, "b": 6.185, "c": 7.671}, "sites": [["Sr", "4c", 0.0533, 0.25, 0.1233], ["Sr", "4c", 0.0661, 0.25, 0.6267], ["Bi", "4c", 0.3089, 0.25, 0.369], ["Bi", "4c", 0.3161, 0.25, 0.8836], ["O", "4c", 0.258, 0.25, 0.6282], ["O", "8d", 0.0864, 0.5102, 0.3674], ["O", "8d", 0.0929, 0.511, 0.882]], "relaxed_in": "r²SCAN", "starting_structure": "a calculated one from the Materials Project"}, "ground_state": {"method": "r²SCAN", "program": "dft", "energy_above_hull_meV_per_atom": 0, "magnetic_order": "none"}, "notes_on_the_results": {"notes": ["The remaining notes are on the crystal's structure and ground state.", "Learned potentials relaxed some other structures of this formula and put them higher, and DFT didn't calculate them, so one may still be lower.", "Without spin–orbit coupling, a wide gap in r²SCAN of an oxide of Bi is typically within about 10% of the measured edge of absorption."]}, "run_times": {"this_property": ["r²SCAN relaxation in a fixed cell for the elastic constants, 7 runs (36 atoms, 24 k-points): from 29 s (3 steps) to 84 s (5 steps) on 16 vCPUs (AMD EPYC), summing to 6.5 min."]}}